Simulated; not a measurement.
{"formula": "Mg3AuAl3Si2", "space_group": "P-62m", "property": "orbital make-up of the electronic states", "method": {"name": "r²SCAN, with Löwdin's projections of the states", "program": "our DFT code", "known_error": "In our tests on 61 crystals, our DFT code and VASP agreed within 0.05 eV on a centre and 1 point on a share nine times in ten, but another choice of orbitals often changes a share by 10 to 60% of itself, and typically moves a centre by 0.1 eV, or by 0.3 for an early metal's d and 0.7 for a metal's p."}, "notes": ["Our DFT code projects the states on free atoms' orbitals, made orthogonal by Löwdin's method, and our own script averages over energy, so counts and shares are approximate.", "A shell's centre is the mean energy of the middle 80% of its filled states, over all its element's atoms, and its marks are the means around their 10% and 90% points. Its count includes its share of the bonds, so a formally empty shell has one too.", "Energies are from the Fermi level, and states are counted down to −12 eV, or −17 for Al 3p and Si 3p. A shell may have gaps between its marks, so its centre is a mean and needn't be a level. Weight in a distant band can pull a mark far out, and the centre too.", "Densities of states are of both spins, and are converged to about 5%, except beside narrow peaks and in dips. Those at the Fermi level are averaged over about 0.1 eV, so beside a steep edge they take in its tail.", "These states are calculated without spin–orbit coupling, which would split Au 5d."], "caution": "Some of these results are doubtful; see the notes after them.", "values": {"filled_shells": {"Au 5d": {"electrons_per_atom": 9.6, "centre_eV": -6.5, "lower_mark_eV": -7.2, "upper_mark_eV": -5.2}, "Al 3p": {"electrons_per_atom": 2.6, "centre_eV": -4.5, "lower_mark_eV": -9.2, "upper_mark_eV": -1.2}, "Si 3p": {"electrons_per_atom": 3.7, "centre_eV": -3.4, "lower_mark_eV": -6.7, "upper_mark_eV": -1.1}}, "states_at_the_fermi_level_per_eV_per_atom": 0.21, "mean_states_per_eV_per_atom_in_ranges_from_the_fermi_level": {"−1.5 to 0 eV": 0.25, "−0.3 to 0 eV": 0.14, "0 to 0.3 eV": 0.3, "0 to 1.5 eV": 0.33}, "shares_at_the_fermi_level_percent": {"Al 3p": 27, "Si 3p": 17, "Au 5d": 4, "the rest": 53}, "states_at_the_fermi_level_per_eV_per_atom_of_its_element": {"Au 5d": 0.065, "Al 3p": 0.17, "Si 3p": 0.16}}, "structure": {"cell": {"a": 6.676, "c": 4.085}, "sites": [["Mg", "3f", 0.411, 0, 0], ["Au", "1a", 0, 0, 0], ["Al", "3g", 0.7484, 0, 0.5], ["Si", "2d", "1/3", "2/3", 0.5]], "relaxed_in": "r²SCAN", "starting_structure": "a calculated one from the Alexandria database"}, "ground_state": {"method": "r²SCAN", "program": "our DFT code", "energy_above_hull_meV_per_atom": 7, "magnetic_order": "none"}, "notes_on_the_results": {"notes": ["Within 1.5 eV of the Fermi level the density of states, per eV and atom and averaged over about 0.1 eV, is highest (0.44) at +0.85 eV. Within 1.5 eV of the Fermi level it is lowest (0.13) at −0.35 eV.", "The rest of the states lies in shells that aren't named, such as most elements' outer s, or in no orbital, as between the atoms. At the Fermi level it is so large that the named shells are a poor description. Most metals' empty p shells aren't projected on, so their neighbours' counts and shares take in part of that weight."]}, "run_times": {"this_property": ["Our DFT code, r²SCAN single point with density of states (9 atoms, 324 k-points, 2,304-point k-mesh for the density of states): 12 s on 16 vCPUs (AMD EPYC)."]}}